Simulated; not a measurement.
{"series": "Core levels after adsorption of SiCl2 on Si(100)", "what_changes": "how the surface is ended", "about": "These values are gathered from the members' own records, and the series may have further members that aren't given here. A pair of members is compared in the methods that have both. The methods disagree on it if two put it in opposite orders, each by more than any stated margin, and it's otherwise too close to tell if one is within that margin. Signs are counted likewise. A percentage is null where the mean size is within the margin. Agreement between methods doesn't show that they're right.", "quantities": [{"quantity": "Si 2p3/2 binding energy from the clean face's vacuum level, in eV", "methods_and_checks": ["Plane-wave PAW DFT in VASP 6.6.1, as the difference of total energies with and without a core hole, corrected on a surface for the hole's periodic images. Each functional takes the same structure, which r²SCAN+rVV10 in our DFT code relaxed, mostly from a learned potential's proposal. Each element's binding energies are tied to one measured line, so the functionals' agreement on their size shows little, and it's their changes between members that test them. The runs have a frozen core, and on our test molecules r²SCAN's 2p shifts of Al, Si, P and S were on average 6 to 7% larger than all-electron PySCF's, by up to 0.6 eV, and some metals' were off by as large a share or more. A small shift whose initial- and final-state parts nearly cancel can be off by a larger one. A member with unlike atoms of an element gives the sort that its note names. Unless the quantity names an element, that atom can be of another element from one member to the next, as the one that binds comes first. Outside metals each face has its own zero, its vacuum level, so a change of binding energy between faces includes that of their potentials, and spectra wouldn't show it as it stands. Members can differ in their site and coverage, and their own records have the known errors."], "members": [{"member": "bare Si(100), with buckled dimers (p(2×2))", "note": "2p3/2 of Si in SiCl2, bonded to 2 Cl, and to 2 Si of the surface; its sort is unchecked against measurements", "r²SCAN": 106.1, "HSE06": 106.17, "PBEsol": 106.0}, {"member": "Si(100)-(2×1), with one OH and one H on each dimer, and every OH on the same side of the row", "note": "2p3/2 of Si in SiCl2, bonded to 2 Cl, and to O of the surface; its sort is unchecked against measurements", "r²SCAN": 106.27, "HSE06": 106.44, "PBEsol": 106.23}], "agreement": {"margin": 0.1, "all methods": {"on_each_member's_sign": {"agree": 2, "disagree": 0}, "on_each_pair's_order": {"agree": 1, "disagree": 0}}, "HSE06 against r²SCAN": {"on_each_member's_sign": {"agree": 2, "disagree": 0}, "on_each_pair's_order": {"agree": 1, "disagree": 0}, "mean_difference": 0.12, "mean_absolute_difference_as_percent_of_the_mean_size": 0.1, "mean_absolute_difference_in_changes_between_members_as_percent_of_their_mean_size": 58.8}, "PBEsol against r²SCAN": {"on_each_member's_sign": {"agree": 2, "disagree": 0}, "on_each_pair's_order": {"agree": 1, "disagree": 0}, "mean_difference": -0.07, "mean_absolute_difference_as_percent_of_the_mean_size": 0.1, "mean_absolute_difference_in_changes_between_members_as_percent_of_their_mean_size": 35.3}}}, {"quantity": "shift from free SiCl2's Si bonded to 2 Cl, in eV", "methods_and_checks": ["Plane-wave PAW DFT in VASP 6.6.1, as the difference of total energies with and without a core hole, corrected on a surface for the hole's periodic images. Each functional takes the same structure, which r²SCAN+rVV10 in our DFT code relaxed, mostly from a learned potential's proposal. Each element's binding energies are tied to one measured line, so the functionals' agreement on their size shows little, and it's their changes between members that test them. The runs have a frozen core, and on our test molecules r²SCAN's 2p shifts of Al, Si, P and S were on average 6 to 7% larger than all-electron PySCF's, by up to 0.6 eV, and some metals' were off by as large a share or more. A small shift whose initial- and final-state parts nearly cancel can be off by a larger one. A member with unlike atoms of an element gives the sort that its note names. Unless the quantity names an element, that atom can be of another element from one member to the next, as the one that binds comes first. Outside metals each face has its own zero, its vacuum level, so a change of binding energy between faces includes that of their potentials, and spectra wouldn't show it as it stands. Members can differ in their site and coverage, and their own records have the known errors."], "members": [{"member": "bare Si(100), with buckled dimers (p(2×2))", "note": "2p3/2 of Si in SiCl2, bonded to 2 Cl, and to 2 Si of the surface; counted from free SiCl2's Si bonded to 2 Cl; its sort is unchecked against measurements", "r²SCAN": -3.13, "HSE06": -3.26, "PBEsol": -3.23}, {"member": "Si(100)-(2×1), with one OH and one H on each dimer, and every OH on the same side of the row", "note": "2p3/2 of Si in SiCl2, bonded to 2 Cl, and to O of the surface; counted from free SiCl2's Si bonded to 2 Cl; its sort is unchecked against measurements", "r²SCAN": -2.95, "HSE06": -2.99, "PBEsol": -3.0}], "agreement": {"margin": 0.1, "all methods": {"on_each_member's_sign": {"agree": 2, "disagree": 0}, "on_each_pair's_order": {"agree": 1, "disagree": 0}}, "HSE06 against r²SCAN": {"on_each_member's_sign": {"agree": 2, "disagree": 0}, "on_each_pair's_order": {"agree": 1, "disagree": 0}, "mean_difference": -0.085, "mean_absolute_difference_as_percent_of_the_mean_size": 2.8, "mean_absolute_difference_in_changes_between_members_as_percent_of_their_mean_size": 50.0}, "PBEsol against r²SCAN": {"on_each_member's_sign": {"agree": 2, "disagree": 0}, "on_each_pair's_order": {"agree": 1, "disagree": 0}, "mean_difference": -0.075, "mean_absolute_difference_as_percent_of_the_mean_size": 2.5, "mean_absolute_difference_in_changes_between_members_as_percent_of_their_mean_size": 27.8}}}, {"quantity": "Cl 2p3/2 binding energy from the clean face's vacuum level, in eV", "methods_and_checks": ["Plane-wave PAW DFT in VASP 6.6.1, as the difference of total energies with and without a core hole, corrected on a surface for the hole's periodic images. Each functional takes the same structure, which r²SCAN+rVV10 in our DFT code relaxed, mostly from a learned potential's proposal. Each element's binding energies are tied to one measured line, so the functionals' agreement on their size shows little, and it's their changes between members that test them. The runs have a frozen core, and on our test molecules r²SCAN's 2p shifts of Al, Si, P and S were on average 6 to 7% larger than all-electron PySCF's, by up to 0.6 eV, and some metals' were off by as large a share or more. A small shift whose initial- and final-state parts nearly cancel can be off by a larger one. A member with unlike atoms of an element gives the sort that its note names. Unless the quantity names an element, that atom can be of another element from one member to the next, as the one that binds comes first. Outside metals each face has its own zero, its vacuum level, so a change of binding energy between faces includes that of their potentials, and spectra wouldn't show it as it stands. Members can differ in their site and coverage, and their own records have the known errors."], "members": [{"member": "bare Si(100), with buckled dimers (p(2×2))", "note": "2p3/2 of Cl in SiCl2, bonded to Si; its sort is unchecked against measurements", "r²SCAN": 204.42, "HSE06": 204.38, "PBEsol": 204.34}, {"member": "Si(100)-(2×1), with one OH and one H on each dimer, and every OH on the same side of the row", "note": "2p3/2 of Cl in SiCl2, bonded to Si; its sort is unchecked against measurements", "r²SCAN": 203.26, "HSE06": 203.23, "PBEsol": 203.26}], "agreement": {"margin": 0.1, "all methods": {"on_each_member's_sign": {"agree": 2, "disagree": 0}, "on_each_pair's_order": {"agree": 1, "disagree": 0}}, "HSE06 against r²SCAN": {"on_each_member's_sign": {"agree": 2, "disagree": 0}, "on_each_pair's_order": {"agree": 1, "disagree": 0}, "mean_difference": -0.035, "mean_absolute_difference_as_percent_of_the_mean_size": 0.0, "mean_absolute_difference_in_changes_between_members_as_percent_of_their_mean_size": 0.9}, "PBEsol against r²SCAN": {"on_each_member's_sign": {"agree": 2, "disagree": 0}, "on_each_pair's_order": {"agree": 1, "disagree": 0}, "mean_difference": -0.04, "mean_absolute_difference_as_percent_of_the_mean_size": 0.0, "mean_absolute_difference_in_changes_between_members_as_percent_of_their_mean_size": 6.9}}}, {"quantity": "shift from free SiCl2's Cl bonded to Si, in eV", "methods_and_checks": ["Plane-wave PAW DFT in VASP 6.6.1, as the difference of total energies with and without a core hole, corrected on a surface for the hole's periodic images. Each functional takes the same structure, which r²SCAN+rVV10 in our DFT code relaxed, mostly from a learned potential's proposal. Each element's binding energies are tied to one measured line, so the functionals' agreement on their size shows little, and it's their changes between members that test them. The runs have a frozen core, and on our test molecules r²SCAN's 2p shifts of Al, Si, P and S were on average 6 to 7% larger than all-electron PySCF's, by up to 0.6 eV, and some metals' were off by as large a share or more. A small shift whose initial- and final-state parts nearly cancel can be off by a larger one. A member with unlike atoms of an element gives the sort that its note names. Unless the quantity names an element, that atom can be of another element from one member to the next, as the one that binds comes first. Outside metals each face has its own zero, its vacuum level, so a change of binding energy between faces includes that of their potentials, and spectra wouldn't show it as it stands. Members can differ in their site and coverage, and their own records have the known errors."], "members": [{"member": "bare Si(100), with buckled dimers (p(2×2))", "note": "2p3/2 of Cl in SiCl2, bonded to Si; counted from free SiCl2's Cl bonded to Si; its sort is unchecked against measurements", "r²SCAN": -1.71, "HSE06": -1.72, "PBEsol": -1.81}, {"member": "Si(100)-(2×1), with one OH and one H on each dimer, and every OH on the same side of the row", "note": "2p3/2 of Cl in SiCl2, bonded to Si; counted from free SiCl2's Cl bonded to Si; its sort is unchecked against measurements", "r²SCAN": -2.87, "HSE06": -2.87, "PBEsol": -2.89}], "agreement": {"margin": 0.1, "all methods": {"on_each_member's_sign": {"agree": 2, "disagree": 0}, "on_each_pair's_order": {"agree": 1, "disagree": 0}}, "HSE06 against r²SCAN": {"on_each_member's_sign": {"agree": 2, "disagree": 0}, "on_each_pair's_order": {"agree": 1, "disagree": 0}, "mean_difference": -0.005, "mean_absolute_difference_as_percent_of_the_mean_size": 0.2, "mean_absolute_difference_in_changes_between_members_as_percent_of_their_mean_size": 0.9}, "PBEsol against r²SCAN": {"on_each_member's_sign": {"agree": 2, "disagree": 0}, "on_each_pair's_order": {"agree": 1, "disagree": 0}, "mean_difference": -0.06, "mean_absolute_difference_as_percent_of_the_mean_size": 2.6, "mean_absolute_difference_in_changes_between_members_as_percent_of_their_mean_size": 6.9}}}]}